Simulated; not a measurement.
{"formula": "La4CuN", "space_group": "Pmmn", "property": "electric field gradients and quadrupole couplings", "method": {"name": "r²SCAN", "program": "dft", "known_error": "In our tests on 74 crystals, 83 quadrupole couplings of various elements lay typically 10% from the measured ones, and within 25% four times in five, though small ones can be far off."}, "notes": ["The gradients are for atoms at rest. Vzz is the tensor's principal value of largest size. A coupling is the size of eQVzz/h, for the isotope's tabulated quadrupole moment Q (Stone, IAEA, INDC(NDS)-0833, 2021). A site's number counts its element's sites in the structure's order.", "At La1, La2, La3 and N, a coarser mesh of k-points may change the gradient by up to a quarter, or by 0.04 × 10²¹ V/m² where it is small."], "values": {"sites": {"La1": {"Vzz_1e21_V_per_m2": -16.3, "asymmetry": 0.33, "isotope": "139La", "quadrupole_coupling_size_MHz": 81.4, "highest_NQR_line_MHz": 17.2}, "La2": {"Vzz_1e21_V_per_m2": -21.9, "asymmetry": 0.16, "isotope": "139La", "quadrupole_coupling_size_MHz": 109, "highest_NQR_line_MHz": 23.4}, "La3": {"Vzz_1e21_V_per_m2": -24.9, "asymmetry": 0.45, "isotope": "139La", "quadrupole_coupling_size_MHz": 124, "highest_NQR_line_MHz": 26.0}, "Cu": {"Vzz_1e21_V_per_m2": 5.78, "asymmetry": 0.78, "Vzz_axis": "along b", "isotope": "63Cu", "quadrupole_coupling_size_MHz": 30.8, "highest_NQR_line_MHz": 16.9}, "N": {"Vzz_1e21_V_per_m2": 1.63, "asymmetry": 0.35, "isotope": "14N", "quadrupole_coupling_size_MHz": 0.808, "highest_NQR_line_MHz": 0.675}}}, "structure": {"origin_choice": 2, "cell": {"a": 5.395, "b": 9.527, "c": 6.938}, "sites": [["La", "2a", 0.25, 0.25, 0.144], ["La", "2b", 0.25, 0.75, 0.2035], ["La", "4e", 0.25, 0.5399, 0.6993], ["Cu", "2a", 0.25, 0.25, 0.5562], ["N", "2b", 0.25, 0.75, 0.8698]], "relaxed_in": "r²SCAN", "starting_structure": "a calculated one from the Alexandria database"}, "ground_state": {"method": "r²SCAN", "program": "dft", "energy_above_hull_meV_per_atom": 83, "magnetic_order": "none"}, "notes_on_the_results": {"notes": ["By Löwdin's projections, Cu's d orbitals hold 9.68 electrons, and dxy + dx²−y² − (dxz + dyz)/2 − dz² is 0.00, with z along the axis of Vzz. These counts move charge from anions to cations, so they compare only between sites with like neighbours, and to about 0.03 electron. A positive imbalance makes Vzz more positive, but uneven p orbitals, which aren't counted, often outweigh it."]}, "run_times": {"this_property": ["r²SCAN single point with electric field gradients, 2 runs (12 atoms): 11 s (540 k-points) and 14 s (240 k-points) on 16 vCPUs (AMD EPYC).", "r²SCAN single point (12 atoms, 240 k-points): 18 s on 16 vCPUs (AMD EPYC).", "Together these used 11 vCPU-minutes."]}}